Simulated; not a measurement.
{"formula": "Mg5InGa6", "space_group": "Immm", "property": "Bader charges", "method": {"name": "r²SCAN, with Bader's analysis of the density", "program": "our DFT code", "known_error": "In our tests on over 100 crystals, our DFT code's and VASP's mean charges of an element differed by 0.01 e in the median, and by about 0.3 e at most, in perchlorates, where our DFT code's match a calculation with all the electrons."}, "notes": ["Sites are numbered by element in the order of the structure's list, and are given only where an element's atoms differ by 0.05 e or more.", "A Bader charge is not an oxidation state: in a salt it's usually smaller, and in an alloy it also counts how the atoms share the space.", "Our own script averages the atoms' charges, and gives any maximum of the density on a bond between two like atoms of a non-metal or metalloid to those atoms.", "Electrons between the atoms, as in an electride, count as an atom's unless the density has a maximum there."], "structure": {"cell": {"a": 4.257, "b": 8.266, "c": 12.946}, "sites": [["Mg", "2a", 0, 0, 0], ["Mg", "4i", 0, 0, 0.3379], ["Mg", "4j", 0.5, 0, 0.1686], ["In", "2d", 0.5, 0, 0.5], ["Ga", "4h", 0, 0.2598, 0.5], ["Ga", "8l", 0, 0.2445, 0.1718]], "relaxed_in": "r²SCAN", "starting_structure": "a calculated one from the Alexandria database"}, "values": {"mean_charges_e": {"Mg": 1.52, "In": -0.39, "Ga": -1.2}, "charges_of_unlike_sites_e": {"Ga1": -1.07, "Ga2": -1.26}, "mean_basin_volumes_Å3": {"Mg": 6.8, "In": 25.4, "Ga": 28.1}}, "ground_state": {"method": "r²SCAN", "program": "our DFT code", "energy_above_hull_meV_per_atom": 76, "magnetic_order": "none"}, "run_times": {"this_property": ["Our DFT code, r²SCAN single point with Bader charges (12 atoms, 400 k-points): 13 s on 16 vCPUs (AMD EPYC)."]}}